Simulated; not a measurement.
{"series": "Substitutional B at the 90° Shockley partial (single period) in diamond-cubic elements", "what_changes": "the host", "about": "These values are gathered from the members' own records, and the series may have further members that aren't given here. A pair of members is compared in the methods that have both. The methods disagree on it if two put it in opposite orders, each by more than any stated margin, and it's otherwise too close to tell if one is within that margin. Signs are counted likewise. A percentage is null where the mean size is within the margin. Agreement between methods doesn't show that they're right.", "quantities": [{"quantity": "the binding energy at the best place found, with the Fermi level at mid-gap unless a note says otherwise, in eV (positive for attraction)", "methods_and_checks": ["Plane-wave PAW DFT, on periodic arrays of dislocations 1 to 4 nm apart. r²SCAN relaxed the structures, and the other methods are single points. This kind of calculation missed its small check against measurements. In Si, r²SCAN binds neutral O 44% and neutral B 90% more strongly than measured, and neutral Au 53% more weakly, though measurements average over sites. A weaker check of sites, mostly against images of nitride alloys, passed with 9 of 10: in eight cases in GaN, AlN and diamond (four from one experiment) r²SCAN puts the solute on the observed side of the core, as its size alone would, and in GaN it picks the dislocation that gathers more Al, but not the one that gathers more Mg. Binding energies in other hosts, and the charge levels, are unchecked."], "members": [{"member": "Si", "note": "Its charge is −1 at the core and −1 in the perfect crystal.", "r²SCAN": 0.43, "HSE06": 0.44, "dielectric-dependent r²SCAN hybrid": 0.44}, {"member": "Ge", "note": "Its charge is −1 at the core and −1 in the perfect crystal. Its record lists doubts.", "r²SCAN": 0.4, "HSE06": 0.41, "dielectric-dependent r²SCAN hybrid": 0.41}], "agreement": {"margin": 0.03, "all methods": {"on_each_member's_sign": {"agree": 2, "disagree": 0}, "on_each_pair's_order": {"agree": 0, "disagree": 0, "too_close_to_tell": 1}}, "HSE06 against r²SCAN": {"on_each_member's_sign": {"agree": 2, "disagree": 0}, "on_each_pair's_order": {"agree": 0, "disagree": 0, "too_close_to_tell": 1}, "mean_difference": 0.01, "mean_absolute_difference_as_percent_of_the_mean_size": 2.4, "mean_absolute_difference_in_changes_between_members_as_percent_of_their_mean_size": null}, "dielectric-dependent r²SCAN hybrid against r²SCAN": {"on_each_member's_sign": {"agree": 2, "disagree": 0}, "on_each_pair's_order": {"agree": 0, "disagree": 0, "too_close_to_tell": 1}, "mean_difference": 0.01, "mean_absolute_difference_as_percent_of_the_mean_size": 2.4, "mean_absolute_difference_in_changes_between_members_as_percent_of_their_mean_size": null}}}]}